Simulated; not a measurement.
{"material": "Hf0.5Zr0.5O2 with La on 6.25% of the cation sites and compensating vacancies on 1.56% of the O sites, as a (111) film at +3% biaxial strain", "wanted": "its permittivity, stiffness and piezoelectric constants", "series": ["Hf0.5Zr0.5O2 with 2 X on cation sites and 1 anion vacancy, in a cell of 32 formula units, as a (111) film at +3% strain: the element X changes", "Hf0.5Zr0.5O2 with 2 La on cation sites and 1 anion vacancy, in a cell of 32 formula units, as a (111) film: the strain changes", "Fluorite oxides with 2 La on cation sites and 1 anion vacancy, in a cell of 32 formula units, as a (111) film at +3% strain: the host changes"], "method": "Plane-wave PAW DFT in our DFT code, at 0 K, in a neutral periodic cell of 32 formula units, Hf15Zr15La2O63, with a smooth cutoff centred at 570 eV (510 in HSE06). Structures were searched with the learned potential PET-MAD, and relaxed on the forces of r²SCAN+rVV10. The cations are in one fixed quasi-random arrangement. Vacancies and guest anions are on the lowest sites that a search of each stress-free phase found. The search for the tetragonal phase leans against forms in which Hf and Zr lose their eighth bond, so such a form can lie lower. The film is a bulk cell with no surfaces, whose plane is held at this strain from the same composition's stress-free polar phase (positive is tensile). It can stretch and shear out of that plane. The other phases are clamped to that plane, each in the lowest of the orientations that fit it best. One that wasn't found may last in an orientation that fits less well. Values in r²SCAN, PBEsol and LDA are each relaxed again in that functional, on its own lattice. Gaps are between the last filled and the first empty level on four k-points that include Γ, after a search for lower electronic states, and HSE06's are on the r²SCAN+rVV10 structures. Optical permittivities and Born charges are by perturbation theory, on k-points that our DFT code refines. The ions' harmonic response, the stiffness and the Berry phases are by finite differences on the k-point (¼, ¼, ¼).", "definitions": "Permittivities are relative and at fixed strain, stiffnesses are at fixed field, and piezoelectric constants are the proper ones. All are those of one domain, with no part from moving walls, hopping defects or a change of phase. Axes 1, 2 and 3 are x, y and z, which lie along or near each cell's a, b and c. In the polar phase a is the long axis, and c points along the polarisation as counted from the fluorite structure. The tetragonal phase has a cell like the fluorite's, and its fourfold axis is that of its largest shift, which is usually a. d33f is along the normal of the film, with the plane across it clamped. A mean is a third of the trace. Stiffnesses are the slopes of the stress in the strained state, and C13 is that of σ3. The effective polar frequency is that at which one vibration with all the Born charges' strength would give the ions' part of the permittivity. The shifts are means along axis 3, for a field or a strain along it, and linearity is tested only there. Coordinations are Hoppe's effective ones.", "known_errors": ["Mean errors of r²SCAN+rVV10 against measurements at room temperature, with marks that were set beforehand: monoclinic and polar fluorites' static permittivity, 17% on 4 values (mark 25%); bulk yttria-stabilised zirconia's static permittivity, 21% on 4 values (mark 20%) and 44% on 1 change with doping, which misses; doped tetragonal and cubic films' static permittivity, 41% on 6 values (mark 25%), which misses; yttria-stabilised zirconia's optical permittivity, 9% on 1 value (mark 10%).", "For HfO2 and its alloys alone, the sizes were off by these amounts: static permittivity −31 to +145% (8 values).", "For ZrO2 and its alloys alone, the sizes were off by these amounts: static permittivity −11 to +27% (6 values); optical permittivity +9% (1 value).", "Laboratories differ by up to about half on these permittivities. Stiffnesses, piezoelectric constants, strained films and uncompensated vacancies weren't checked against measurements.", "Against denser k-meshes, in one or two doped cells, the semilocal permittivities, stiffnesses and e33 moved by 0.2% at most, and the shears' e by under 2%, but the one k-point splits tetragonal HfO2's two equal principal values by up to 6%.", "In 16 polar cells VASP, along our DFT code's patterns of shifts, differed on average by 2.9% in the ions' part of ε33, 3.7% in e33 and 0.6% in C33.", "In 3 doped hafnias, the standard deviation between two or three quasi-random arrangements was 0 to 2% in the monoclinic phase's mean static permittivity, 1 to 5% in the polar one's, 18 to 39% in the tetragonal one's and 7 to 43% in e33.", "In 5 doped zirconias, the standard deviation between two or three quasi-random arrangements was 0 to 1% in the monoclinic phase's mean static permittivity, 1 to 10% in the polar one's, 2 to 7% in the tetragonal one's and 3 to 32% in e33."], "doubts": ["Some of these results are doubtful; see the notes after them."], "phases": {"polar orthorhombic (Pca2₁)": {"mean_static_permittivity": {"r²SCAN+rVV10": 36.2, "r²SCAN": 31.8, "PBEsol": 35.4, "LDA": 31.9}, "static_permittivity_normal_to_the_film": {"r²SCAN+rVV10": 33.4, "r²SCAN": 33.2, "PBEsol": 34.7, "LDA": 30.6}, "static_permittivity_11_22_33": {"r²SCAN+rVV10": [23.6, 31.3, 53.8], "r²SCAN": [22.4, 31.3, 41.6], "PBEsol": [24.4, 34.9, 47.0], "LDA": [23.6, 30.9, 41.2]}, "mean_optical_permittivity": {"r²SCAN+rVV10": 4.83, "r²SCAN": 4.76, "PBEsol": 5.25, "LDA": 5.27}, "e33_C_per_m2": {"r²SCAN+rVV10": -2.29, "r²SCAN": -1.89, "PBEsol": -2.67, "LDA": -2.06}, "e31_C_per_m2": {"r²SCAN+rVV10": -6.11, "r²SCAN": -2.99, "PBEsol": -4.59, "LDA": -3.14}, "e32_C_per_m2": {"r²SCAN+rVV10": -4.8, "r²SCAN": -2.16, "PBEsol": -3.75, "LDA": -3.0}, "e15_C_per_m2": {"r²SCAN+rVV10": -0.51, "r²SCAN": -0.29, "PBEsol": -0.53, "LDA": -0.32}, "e24_C_per_m2": {"r²SCAN+rVV10": 0.72, "r²SCAN": 0.67, "PBEsol": 0.79, "LDA": 0.8}, "d33f_pm_per_V": {"r²SCAN+rVV10": -2.63, "r²SCAN": 2.0, "PBEsol": 1.95, "LDA": 0.85}, "C11_C22_C33_GPa": {"r²SCAN+rVV10": [169, 296, 331], "r²SCAN": [233, 328, 333], "PBEsol": [187, 298, 315], "LDA": [270, 334, 344]}, "C23_C13_C12_GPa": {"r²SCAN+rVV10": [87, 42, 24], "r²SCAN": [105, 65, 84], "PBEsol": [80, 39, 43], "LDA": [102, 77, 86]}, "C44_C55_C66_GPa": {"r²SCAN+rVV10": [64, 32, 68], "r²SCAN": [69, 39, 57], "PBEsol": [64, 19, 51], "LDA": [71, 44, 75]}, "gap_eV": {"r²SCAN+rVV10": 4.0, "r²SCAN": 4.0, "PBEsol": 3.51, "LDA": 3.5, "HSE06": 5.07}, "lattice_constants_A": {"r²SCAN+rVV10": [5.345, 5.134, 5.153], "r²SCAN": [5.35, 5.172, 5.162], "PBEsol": [5.332, 5.13, 5.144], "LDA": [5.281, 5.088, 5.104]}, "what_explains_them_in_r²SCAN+rVV10": {"angles_deg": [92.2, 92.2, 92.0], "volume_per_cation_site_A3": 35.27, "density_g_per_cm3": 7.844, "by_element": {"La": {"coordination": 6.6, "bond_A": 2.42, "bader_charge_e": 2.15, "mean_born_charge_e": 4.26, "shift_against_O_pm_per_MV_per_cm": 2.67, "shift_against_O_pm_per_percent_of_strain": -2.39}, "Hf": {"coordination": 6.5, "bond_A": 2.141, "bader_charge_e": 2.73, "mean_born_charge_e": 5.24, "shift_against_O_pm_per_MV_per_cm": 2.46, "shift_against_O_pm_per_percent_of_strain": -1.67}, "Zr": {"coordination": 6.2, "bond_A": 2.144, "bader_charge_e": 2.68, "mean_born_charge_e": 5.28, "shift_against_O_pm_per_MV_per_cm": 2.27, "shift_against_O_pm_per_percent_of_strain": -1.38}, "O": {"coordination": 3.2, "bond_A": 2.15, "bader_charge_e": -1.36, "mean_born_charge_e": -2.64}}, "mean_stress_in_the_plane_GPa": 7.8, "anions'_mean_polar_shift_A": 0.234, "vacancies'_and_guest_anions'_sites": [{"what": "anion vacancy", "bonded_sites": ["Hf", "La", "Zr"], "nearest_dopant_A": 2.1}], "effective_polar_frequency_per_cm": 226, "ions'_part_of_the_permittivity_33": {"linear": 49.0, "between fields of ±1 MV/cm": 52.0}, "with_the_ions_clamped": {"e33_C_per_m2": 0.53, "C33_GPa": 401}, "ions'_part_of_e33_C_per_m2": {"linear": -2.83, "between strains of ±0.5%": -2.91}}}, "tetragonal (P4₂/nmc)": {"orientation": "It has its fourfold axis at about 55° to the film's normal.", "mean_static_permittivity": {"r²SCAN+rVV10": 32.8, "r²SCAN": 34.6, "PBEsol": 34.6, "LDA": 32.6}, "static_permittivity_normal_to_the_film": {"r²SCAN+rVV10": 31.1, "r²SCAN": 32.7, "PBEsol": 33.0, "LDA": 31.7}, "static_permittivity's_principal_values": {"r²SCAN+rVV10": [24.3, 32.3, 41.8], "r²SCAN": [24.8, 34.3, 44.8], "PBEsol": [25.5, 34.8, 43.5], "LDA": [24.4, 33.4, 39.9]}, "mean_optical_permittivity": {"r²SCAN+rVV10": 4.84, "r²SCAN": 4.82, "PBEsol": 5.27, "LDA": 5.28}, "gap_eV": {"r²SCAN+rVV10": 4.32, "r²SCAN": 4.37, "PBEsol": 3.87, "LDA": 3.85, "HSE06": 5.47}, "lattice_constants_A": {"r²SCAN+rVV10": [5.185, 5.174, 5.231], "r²SCAN": [5.195, 5.187, 5.253], "PBEsol": [5.176, 5.167, 5.219], "LDA": [5.137, 5.125, 5.167]}, "share_of_Hf_and_Zr_with_eight_bonds_of_those_that_vacancies_allow": {"r²SCAN+rVV10": 0.3, "r²SCAN": 0.3, "PBEsol": 0.3, "LDA": 0.3}, "what_explains_them_in_r²SCAN+rVV10": {"angles_deg": [90.8, 93.2, 93.4], "volume_per_cation_site_A3": 34.96, "density_g_per_cm3": 7.913, "by_element": {"La": {"coordination": 7.0, "bond_A": 2.431, "bader_charge_e": 2.15, "mean_born_charge_e": 4.26, "shift_against_O_pm_per_MV_per_cm": 1.31}, "Hf": {"coordination": 6.4, "bond_A": 2.132, "bader_charge_e": 2.72, "mean_born_charge_e": 5.18, "shift_against_O_pm_per_MV_per_cm": 0.8}, "Zr": {"coordination": 6.5, "bond_A": 2.159, "bader_charge_e": 2.69, "mean_born_charge_e": 5.33, "shift_against_O_pm_per_MV_per_cm": 0.84}, "O": {"coordination": 3.3, "bond_A": 2.155, "bader_charge_e": -1.36, "mean_born_charge_e": -2.64}}, "mean_stress_in_the_plane_GPa": 6.2, "anions'_mean_tetragonal_shift_along_a_b_c_A": [0.01, 0.05, 0.28], "vacancies'_and_guest_anions'_sites": [{"what": "anion vacancy", "bonded_sites": ["Hf", "La", "Zr", "Zr"], "nearest_dopant_A": 2.2}], "effective_polar_frequency_per_cm": 240, "ions'_part_of_the_permittivity_33": {"linear": 20.6, "between fields of ±1 MV/cm": 20.6}}}, "monoclinic (P2₁/c)": {"orientation": "It has its long axis (when stress-free) at about 55° to the film's normal, its twofold axis at about 55° to the film's normal and the normal within its obtuse angle.", "mean_static_permittivity": {"r²SCAN+rVV10": 20.7, "r²SCAN": 21.2, "PBEsol": 21.7, "LDA": 20.4}, "static_permittivity_normal_to_the_film": {"r²SCAN+rVV10": 20.6, "r²SCAN": 21.0, "PBEsol": 21.4, "LDA": 20.3}, "static_permittivity's_principal_values": {"r²SCAN+rVV10": [17.5, 21.1, 23.6], "r²SCAN": [17.7, 21.6, 24.4], "PBEsol": [18.0, 22.2, 24.8], "LDA": [17.2, 21.0, 23.1]}, "mean_optical_permittivity": {"r²SCAN+rVV10": 4.82, "r²SCAN": 4.79, "PBEsol": 5.23, "LDA": 5.25}, "gap_eV": {"r²SCAN+rVV10": 4.02, "r²SCAN": 4.08, "PBEsol": 3.55, "LDA": 3.5, "HSE06": 5.09}, "lattice_constants_A": {"r²SCAN+rVV10": [5.179, 5.362, 5.019], "r²SCAN": [5.201, 5.372, 5.034], "PBEsol": [5.171, 5.359, 5.008], "LDA": [5.12, 5.322, 4.968]}, "what_explains_them_in_r²SCAN+rVV10": {"angles_deg": [91.0, 95.8, 91.3], "volume_per_cation_site_A3": 34.65, "density_g_per_cm3": 7.985, "by_element": {"La": {"coordination": 6.1, "bond_A": 2.376, "bader_charge_e": 2.14, "mean_born_charge_e": 4.32, "shift_against_O_pm_per_MV_per_cm": 0.78}, "Hf": {"coordination": 6.6, "bond_A": 2.13, "bader_charge_e": 2.72, "mean_born_charge_e": 5.17, "shift_against_O_pm_per_MV_per_cm": 0.6}, "Zr": {"coordination": 6.6, "bond_A": 2.143, "bader_charge_e": 2.67, "mean_born_charge_e": 5.24, "shift_against_O_pm_per_MV_per_cm": 0.65}, "O": {"coordination": 3.3, "bond_A": 2.14, "bader_charge_e": -1.35, "mean_born_charge_e": -2.62}}, "mean_stress_in_the_plane_GPa": 1.0, "vacancies'_and_guest_anions'_sites": [{"what": "anion vacancy", "bonded_sites": ["Hf", "La", "Zr"], "nearest_dopant_A": 2.1}], "effective_polar_frequency_per_cm": 321, "ions'_part_of_the_permittivity_33": {"linear": 16.9, "between fields of ±1 MV/cm": 16.9}}}}, "changes": {"from": "Hf0.5Zr0.5O2 with La on 6.25% of the cation sites and compensating vacancies on 1.56% of the O sites, as a (111) film at 0% biaxial strain", "the polar phase's static permittivity normal to the film": {"r²SCAN+rVV10": 9.4, "r²SCAN": 8.3, "PBEsol": 9.4, "LDA": 6.8, "methods_agree_on_the_sign": "yes"}, "the polar phase's e33, in C/m²": {"r²SCAN+rVV10": -0.81, "r²SCAN": -0.56, "PBEsol": -1.27, "LDA": -0.46, "methods_agree_on_the_sign": "yes"}, "the polar phase's d33 with its plane clamped, in pm/V": {"r²SCAN+rVV10": 0.92, "r²SCAN": 5.89, "PBEsol": 5.17, "LDA": 3.55, "methods_agree_on_the_sign": "yes"}, "the tetragonal phase's static permittivity normal to the film, with its fourfold axis at about 55° to the film's normal": {"r²SCAN+rVV10": -7.5, "r²SCAN": -8.4, "PBEsol": -7.1, "LDA": -4.5, "methods_agree_on_the_sign": "yes", "note": "In at least one method the other case's tetragonal cell is far from its pure phase."}, "the monoclinic phase's static permittivity normal to the film, with its long axis (when stress-free) at about 55° to the film's normal, its twofold axis at about 55° to the film's normal and the normal within its obtuse angle": {"r²SCAN+rVV10": -2.0, "r²SCAN": -1.9, "PBEsol": -1.7, "LDA": -1.5, "methods_agree_on_the_sign": "yes", "note": "In at least one method the other case's monoclinic cell is far from its pure phase."}}, "r²SCAN+rVV10_structure_of_the_polar_phase": {"cell_A": [[10.686, -0.173, -0.221], [-0.193, 10.264, -0.221], [-0.193, -0.173, 10.302]], "fractional_positions": {"La": "0.9925 0.9954 0.9957; 0.7549 0.5084 0.7536", "Hf": "0.9846 0.9892 0.5017; 0.0212 0.7540 0.2445; 0.9834 0.4891 0.4986; 0.0124 0.2608 0.7477; 0.7371 0.7599 0.4961; 0.7356 0.2550 0.5016; 0.4904 0.7557 0.7333; 0.5124 0.7533 0.2441; 0.4869 0.4859 0.0055; 0.4883 0.4869 0.5059; 0.5116 0.2479 0.7457; 0.2694 0.0003 0.2490; 0.2403 0.7544 0.0025; 0.2343 0.7626 0.4976; 0.2344 0.2639 0.0070", "Zr": "0.0202 0.7496 0.7385; 0.9885 0.4873 0.9996; 0.0113 0.2603 0.2517; 0.7637 0.9915 0.7406; 0.7661 0.9991 0.2586; 0.7379 0.7668 0.0163; 0.7649 0.4934 0.2529; 0.7352 0.2569 0.0024; 0.4873 0.9861 0.9976; 0.4839 0.9897 0.4977; 0.5143 0.2557 0.2471; 0.2603 0.9964 0.7545; 0.2720 0.4913 0.7531; 0.2703 0.4972 0.2559; 0.2340 0.2559 0.5042", "O": "0.8413 0.8419 0.8644; 0.8887 0.8574 0.6233; 0.8564 0.8646 0.3802; 0.8795 0.8483 0.1371; 0.9527 0.5919 0.8218; 0.8335 0.6027 0.5549; 0.9360 0.5932 0.3146; 0.8112 0.5884 0.0413; 0.8695 0.3432 0.8794; 0.8890 0.3564 0.6206; 0.8559 0.3618 0.3765; 0.8873 0.3690 0.1307; 0.9254 0.0931 0.7985; 0.8136 0.0868 0.5624; 0.9355 0.0970 0.3313; 0.8143 0.1066 0.0936; 0.6008 0.8522 0.8767; 0.6278 0.8832 0.6225; 0.6061 0.8867 0.3756; 0.6358 0.8991 0.1278; 0.5936 0.6404 0.6044; 0.6836 0.6594 0.3221; 0.5765 0.6536 0.0807; 0.6028 0.3758 0.8810; 0.6286 0.3764 0.6175; 0.6113 0.3954 0.3744; 0.6360 0.3924 0.1254; 0.6754 0.1400 0.8332; 0.5756 0.1459 0.5835; 0.6773 0.1577 0.3291; 0.5664 0.1558 0.0785; 0.3572 0.8590 0.8717; 0.3800 0.8669 0.6203; 0.3547 0.8641 0.3712; 0.3932 0.8616 0.1226; 0.4580 0.5924 0.8347; 0.3405 0.6119 0.5924; 0.4379 0.6027 0.3419; 0.3314 0.6009 0.0856; 0.3580 0.3622 0.8804; 0.3897 0.3624 0.6301; 0.3599 0.3659 0.3823; 0.3871 0.3618 0.1303; 0.4297 0.0929 0.8306; 0.3228 0.1033 0.5859; 0.4328 0.0994 0.3328; 0.3187 0.0963 0.0797; 0.1209 0.8741 0.8648; 0.1367 0.8944 0.6190; 0.1066 0.8881 0.3778; 0.1495 0.8818 0.1327; 0.1973 0.6482 0.8295; 0.0839 0.6519 0.5715; 0.1842 0.6564 0.3262; 0.0725 0.6592 0.0717; 0.1149 0.3872 0.8789; 0.1389 0.3941 0.6281; 0.1097 0.3921 0.3790; 0.1416 0.4079 0.1266; 0.1728 0.1492 0.8389; 0.0713 0.1569 0.5784; 0.1828 0.1545 0.3303; 0.0786 0.1800 0.0884"}}, "notes_on_the_results": {"doubts": ["In r²SCAN the polar cell lies 34% of the way from the pure phase to the monoclinic phase, so its piezoelectric constants can be far from an undistorted one's.", "In every method the tetragonal cell has distorted with the cell's own period, and only 30% of the Hf and Zr that could have eight bonds keep them. That can halve its permittivity."]}, "run_times": ["one phase's search with PET-MAD, and its r²SCAN+rVV10 relaxations in our DFT code, 6 runs (95 atoms): 694 to 3,458 s each on 4 vCPUs (AMD EPYC).", "one phase's r²SCAN+rVV10 relaxations in our DFT code as a clamped film, with starts and steps from PET-MAD, 3 runs (95 atoms): 160 to 699 s each on 8 vCPUs (AMD EPYC, Intel Xeon).", "r²SCAN+rVV10 relaxations and responses to fields and strains, for 3 phases, in our DFT code (95 atoms): 6,204 s on 16 vCPUs (Intel Xeon).", "the phases relaxed again in r²SCAN, in our DFT code, with steps from PET-MAD (95 atoms): 362 s on 8 vCPUs (AMD EPYC 9755).", "r²SCAN relaxations and responses to fields and strains, for 3 phases, in our DFT code (95 atoms): 5,084 s on 8 vCPUs (Intel Xeon).", "the phases relaxed again in PBEsol, in our DFT code, with steps from PET-MAD (95 atoms): 549 s on 8 vCPUs (Intel Xeon).", "PBEsol relaxations and responses to fields and strains, for 3 phases, in our DFT code (95 atoms): 3,257 s on 8 vCPUs (Intel Xeon).", "the phases relaxed again in LDA, in our DFT code, with steps from PET-MAD (95 atoms): 183 s on 8 vCPUs (Intel Xeon).", "LDA relaxations and responses to fields and strains, for 3 phases, in our DFT code (95 atoms): 2,525 s on 8 vCPUs (AMD EPYC).", "HSE06 single points in our DFT code, with a search for lower electronic states (95 atoms): 1,188 s on 16 vCPUs (AMD EPYC)."]}